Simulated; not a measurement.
{"formula": "Ba2V5O9", "space_group": "P4/mmm", "property": "magnetic ground state among collinear orders", "method": {"name": "r²SCAN+U (U = 1 eV on V)", "program": "dft", "known_error": "On oxides and halides with a U in our tests, it told rightly whether a magnet has a net moment or is an antiferromagnet in 158 of 184, missed measured ordered moments by 0.3 μB on average, and gave an order to 10 of 11 that really have none. Its competing phases and elements may have used one too. Put on one zero, their energies agreed within 0.13 meV per atom in nine of ten, but about one magnetic run in fifty ended in another state."}, "notes": ["The moments are spins alone, and a site's is that within a sphere whose radius is about 0.4 of its atom's shortest bond.", "A label such as V1 counts that element's sites, in the structure's order."], "caution": "Some of these results are doubtful; see the notes after them.", "values": {"magnetic_order": "antiferromagnetic", "kind_of_order_is_decided_in_this_method": false, "net_moment_μB_per_formula_unit": 0.0, "site_moments_μB": {"V1": [0.81, -0.81], "V2": [1.27, -1.27], "V3": [1.4, -1.4], "O3": [0.04, -0.04], "O4": [0.05, -0.05, 0.0]}, "list_of_orders": [{"order": "the ground state's order (spins opposed in all of the V2–V2 pairs at 2.84 Å, none of the V1–V3 pairs at 3.85 Å, none of the V1–V1 pairs at 4.01 Å, none of the bridged V2–V2 pairs at 4.01 Å and all of the V3–V3 pairs at 4.38 Å)", "energy_meV_per_magnetic_atom": -137}, {"order": "spins opposed in all of the V2–V2 pairs at 2.84 Å, half of the V1–V3 pairs at 3.85 Å, none of the V1–V1 pairs at 4.01 Å, none of the bridged V2–V2 pairs at 4.01 Å and all of the V3–V3 pairs at 4.38 Å", "energy_meV_per_magnetic_atom": -130}, {"order": "spins opposed in all of the V2–V2 pairs at 2.84 Å, none of the V1–V3 pairs at 3.85 Å, none of the V1–V1 pairs at 4.01 Å, none of the bridged V2–V2 pairs at 4.01 Å and none of the V3–V3 pairs at 4.38 Å", "energy_meV_per_magnetic_atom": -124}, {"order": "spins opposed in half of the V2–V2 pairs at 2.84 Å, all of the V1–V3 pairs at 3.85 Å, all of the V1–V1 pairs at 4.01 Å, all of the bridged V2–V2 pairs at 4.01 Å and all of the V3–V3 pairs at 4.38 Å", "energy_meV_per_magnetic_atom": -110}, {"order": "parallel spins", "energy_meV_per_magnetic_atom": 0}]}, "structure": {"cell": {"a": 3.993, "c": 11.933}, "sites": [["Ba", "2g", 0, 0, 0.1613], ["V", "1c", 0.5, 0.5, 0], ["V", "2e", 0, 0.5, 0.5], ["V", "2h", 0.5, 0.5, 0.3247], ["O", "1b", 0, 0, 0.5], ["O", "2f", 0, 0.5, 0], ["O", "2h", 0.5, 0.5, 0.158], ["O", "4i", 0, 0.5, 0.3369]], "relaxed_in": "r²SCAN+U (U = 1 eV on V)", "starting_structure": "a guess, made by putting other elements into another crystal's structure, and relaxing or resizing it with learned potentials"}, "ground_state": {"method": "r²SCAN+U", "program": "dft", "energy_above_hull_meV_per_atom": 106}, "notes_on_the_results": {"notes": ["By their coarse meshes of k-points, the list's energies can be several meV off.", "The lowest calculated mixture of competing phases rests on the fitted energy of V, with which that metal's compounds are usually off by 0.1 eV for each of its atoms, and seldom by over 0.3. Alloys and other metal-rich compounds of V are left out in r²SCAN+U, and one of them might lower the mixture.", "The magnetic order is undecided, since the states that were compared may fill their orbitals differently. The values are for the one that ends lowest. Spins are opposed in all of the V2–V2 pairs at 2.82 Å and in half of the V2–V3 pairs at 2.89 Å. The pairs that O bridges at over 140° are V–O–V at 3.87 Å (180°) and 3.99 Å (172 to 180°), all parallel.", "This is the lowest state found from 17 collinear starts. The list's distances and energies, per V, are from rougher runs with fewer k-points, on the structure relaxed from parallel spins. With the two compared states relaxed and with the full k-points, this state lies 160 meV per V below parallel spins. The list leaves out further states, from −120 up.", "This order drops a symmetry axis through the V ions, whose partly filled d level can then take a filling of its orbitals that parallel spins may have missed. So its difference from parallel spins may not be a coupling of the spins, and the order is in doubt.", "The V ions lie on a symmetry axis and, by a rough count from the net moment, may have their d level partly filled, and no run started from a Jahn–Teller distortion that alternates from ion to ion. So r²SCAN+U could have missed a gap that needs such a distortion, or an order of the orbitals or charges.", "In its magnetic order, a distortion shifts atoms by up to 0.02 Å, which is averaged out in the structure that is given.", "The electrons with a U may settle in several states, and this is the lowest that a search found in this cell.", "The crystal comes out as a metal with its U, which suits insulators: a U favours moments, and an order of charges or orbitals that would open a gap can be missed."]}}